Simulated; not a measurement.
{"formula": "Fe2ZrAl", "space_group": "Fm-3m", "property": "altermagnetism and spin splitting", "method": {"name": "r²SCAN", "program": "dft", "known_error": "Its classing of a given order agreed with a second analysis for all 137 antiferromagnets in our tests, so it is as sure as the calculated order and structure."}, "notes": ["The remaining notes are on the crystal's structure and ground state.", "r²SCAN puts the magnetic metals Cr, Fe and Co too low in energy beside many of their compounds, so one that has been made can seem unstable, most of all where that element is among its competing phases.", "r²SCAN can give a metal moments that are too large, or that the real one lacks, and can choose the wrong order."], "caution": "The crystal's structure or ground state is in some doubt; see the notes after the results.", "values": {"is_altermagnet": false, "largest_spin_moment_within_a_sphere_μB": 2.34}, "structure": {"cell": {"a": 6.183}, "sites": [["Fe", "8c", 0.25, 0.25, 0.25], ["Zr", "4a", 0, 0, 0], ["Al", "4b", 0.5, 0.5, 0.5]], "relaxed_in": "r²SCAN", "starting_structure": "a calculated one from the Open Quantum Materials Database"}, "ground_state": {"method": "r²SCAN", "program": "dft", "energy_above_hull_meV_per_atom": 170, "magnetic_order": "antiferromagnetic"}, "notes_on_the_results": {"notes": ["In the calculated order, spins are opposed in 1/3 of the Fe–Fe pairs at 3.09 Å and in 2/3 at 4.37 Å. The real crystal's pattern can be another.", "It isn't an altermagnet, since a translation takes one spin's atoms to the other's, which makes the two spins' bands the same at every k-point. None of the orders that were searched is one.", "The remaining notes are on the crystal's structure and ground state.", "In its magnetic order, a distortion strains the crystal by up to 1.7%, which is averaged out in the structure that is given."]}}